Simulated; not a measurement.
{"formula": "SrFePtO6", "space_group": "P312", "property": "band gap", "method": {"name": "HSE06, without phonons or spin–orbit coupling", "program": "The DFT code for HSE06 without symmetry, with its own PAW data, and the DFT code for the rest", "known_error": "In our tests on 44 magnetic insulators of 3d metals, HSE06 missed the measured gap, mostly an edge of absorption, by 0.7 eV on average, and was usually too wide."}, "notes": ["Whether the gap is direct is judged in the zone of the magnetic cell, which is twice as large as the crystal's primitive cell and folds its bands.", "HSE06 with spin–orbit coupling isn't set up here for magnets.", "Spin–orbit coupling, which is left out, may change this gap.", "The remaining notes are on the crystal's structure and ground state.", "r²SCAN can choose the wrong magnetic order, or give one to a crystal that really has none."], "caution": "Some of these results are doubtful; see the notes after them.", "values": {"band_gap_eV": 0.79, "gap_type": "indirect", "least_direct_gap_eV": 0.84, "band_gap_with_spin_orbit_eV": null}, "structure": {"cell": {"a": 5.059, "c": 5.377}, "sites": [["Sr", "1a", 0, 0, 0], ["Fe", "1d", "1/3", "2/3", 0.5], ["Pt", "1f", "2/3", "1/3", 0.5], ["O", "6l", 0.0181, 0.3837, 0.6938]], "relaxed_in": "r²SCAN", "starting_structure": "a calculated one from the Alexandria database"}, "ground_state": {"method": "r²SCAN", "program": "dft", "energy_above_hull_meV_per_atom": 51, "band_gap_eV": 0.18, "band_gap_with_spin_orbit_eV": 0.0, "magnetic_order": "antiferromagnetic", "kind_of_order_is_decided_in_this_method": false}, "notes_on_the_results": {"notes": ["HSE06 was run without symmetry, from five starts, in each of which it was first converged with the atoms moved at random by about 0.03 Å in each coordinate.", "Only one of them reached the state that is given.", "That state lies 2.0 meV per atom below the one that HSE06 reaches from the usual start, with symmetry, on the same structure.", "Another start ended 1.2 meV per atom above the given state, with a gap on the k-mesh that is 0.14 eV narrower.", "Further starts, or a larger cell, might reach a lower state.", "The structure wasn't relaxed in HSE06's state, and any distortion would change the gap.", "If that state has less symmetry than the structure, an edge may lie at only some of the k-points that the structure makes equivalent.", "HSE06 can hold up moments and open a false gap in a compound of a 4d or 5d metal that is really a metal, as many ruthenates and molybdates are.", "The remaining notes are on the crystal's structure and ground state.", "The magnetic order is undecided, since the states that were compared may fill their orbitals differently.", "In its magnetic order, a distortion strains the crystal by up to 0.9% and shifts atoms by up to 0.01 Å, which is averaged out in the structure that is given."]}, "run_times": {"this_property": ["HSE06 single point with band energies, 3 runs (18 atoms, 36 k-points, spin-polarised): from 78 s (bands at 5 k-points) to 1.9 min (bands at 6 k-points) on 16 vCPUs (AMD EPYC), summing to 4.7 min.", "PBEsol+U single point, 6 runs (18 atoms, 12 k-points, spin-polarised): 8 to 11 s each on 4 vCPUs (AMD EPYC), summing to 58 s.", "PBEsol+U search for the lowest filling of the orbitals (18 atoms, 12 k-points, spin-polarised, light settings): 8 s on 4 vCPUs (AMD EPYC).", "HSE06 single point with band energies (18 atoms, 36 k-points, spin-polarised, from the usual start, bands at 11 k-points): 2.7 min on 16 vCPUs (Intel Xeon).", "HSE06 search for a lower state (18 atoms, 36 k-points, spin-polarised, without symmetry, with all 5 starts and their SCFs on moved atoms, bands at 38 k-points): 21 min on 16 vCPUs (Intel Xeon).", "Together these used 7.7 vCPU-hours."]}}